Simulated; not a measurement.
{"formula": "La2Pd3InGe4", "space_group": "P-4m2", "property": "electric field gradients and quadrupole couplings", "method": {"name": "r²SCAN", "program": "our DFT code", "known_error": "In our tests on 74 crystals, 83 quadrupole couplings of various elements lay typically 10% from the measured ones, and within 25% four times in five, though small ones can be far off."}, "notes": ["The gradients are for atoms at rest. Vzz is the tensor's principal value of largest size. A coupling is the size of eQVzz/h, for the isotope's tabulated quadrupole moment Q (Stone, IAEA, INDC(NDS)-0833, 2021). A site's number counts its element's sites in the structure's order.", "Spin–orbit coupling is left out, which can move the gradients at and beside In. In our tests it moved some heavy elements' by next to nothing, and Bi's in Bi₂Se₃ by over half."], "caution": "Some of these results are doubtful; see the notes after them.", "structure": {"cell": {"a": 4.358, "c": 10.717}, "sites": [["La", "2g", 0, 0.5, 0.2643], ["Pd", "1a", 0, 0, 0], ["Pd", "2g", 0, 0.5, 0.6193], ["In", "1b", 0.5, 0.5, 0], ["Ge", "1c", 0.5, 0.5, 0.5], ["Ge", "1d", 0, 0, 0.5], ["Ge", "2g", 0, 0.5, 0.8493]], "relaxed_in": "r²SCAN", "starting_structure": "a calculated one from the Alexandria database"}, "values": {"sites": {"La": {"Vzz_1e21_V_per_m2": 5.66, "asymmetry": 0.45, "isotope": "139La", "quadrupole_coupling_size_MHz": 28.2, "highest_NQR_line_MHz": 5.92}, "Pd1": {"Vzz_1e21_V_per_m2": -3.82, "asymmetry": 0.0, "isotope": "105Pd", "quadrupole_coupling_size_MHz": 60.9, "highest_NQR_line_MHz": 18.3}, "Pd2": {"Vzz_1e21_V_per_m2": -1.58, "asymmetry": 0.65, "isotope": "105Pd", "quadrupole_coupling_size_MHz": 25.2, "highest_NQR_line_MHz": 7.08}, "In": {"Vzz_1e21_V_per_m2": -5.98, "asymmetry": 0.0, "Vzz_axis": "along c", "isotope": "115In", "quadrupole_coupling_size_MHz": 112, "highest_NQR_line_MHz": 18.6}, "Ge1": {"Vzz_1e21_V_per_m2": -9.45, "asymmetry": 0.0, "isotope": "73Ge", "quadrupole_coupling_size_MHz": 44.8, "highest_NQR_line_MHz": 7.47}, "Ge2": {"Vzz_1e21_V_per_m2": -9.85, "asymmetry": 0.0, "isotope": "73Ge", "quadrupole_coupling_size_MHz": 46.7, "highest_NQR_line_MHz": 7.78}, "Ge3": {"Vzz_1e21_V_per_m2": 2.68, "asymmetry": 0.78, "isotope": "73Ge", "quadrupole_coupling_size_MHz": 12.7, "highest_NQR_line_MHz": 2.01}}}, "ground_state": {"method": "r²SCAN", "program": "our DFT code", "energy_above_hull_meV_per_atom": 20, "magnetic_order": "none"}, "notes_on_the_results": {"notes": ["By Löwdin's projections, In's p orbital along the axis of Vzz holds 0.73 electrons, and the two across it 0.69 each on average. These counts move charge from anions to cations, so they compare only between sites with like neighbours, and to about 0.03 electron. In our tests an imbalance of under 0.2 electron followed the gradient poorly.", "The gradient at Pd1 and Pd2 is what is left of large parts that cancel. In our repeats of gradients over 0.3 × 10²¹ V/m² that passed our other checks, our DFT code's and VASP's sizes differed by over a quarter at 3 of 36 sites of Pd and 12 of 55 of Pt.", "At La, Pd1, Pd2, Ge1, Ge2 and Ge3, a coarser mesh of k-points may change the gradient by up to a quarter, or by 0.04 × 10²¹ V/m² where it is small."]}, "run_times": {"this_property": ["Our DFT code, r²SCAN single point with electric field gradients, 2 runs (10 atoms): 19 s (968 k-points) and 26 s (1,960 k-points) on 16 vCPUs (AMD EPYC).", "Our DFT code, r²SCAN single point (10 atoms, 432 k-points): 40 s on 4 vCPUs (AMD EPYC).", "Together these used 15 vCPU-minutes."]}}